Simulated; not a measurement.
{"formula": "Co5Si", "space_group": "Cmmm", "property": "relaxed structure and formation energy", "method": {"name": "r²SCAN", "program": "dft", "known_error": "On magnetic metals in our tests, it missed measured formation enthalpies by 0.08 eV per atom and volumes by 2% on average. Its competing phases and elements may have used any of our builds. Put on one zero, their energies agreed within 0.13 meV per atom in nine of ten, but about one magnetic run in fifty ended in another state."}, "notes": ["A learned potential took the relaxation's first steps, and DFT finished it. No distortion of lower symmetry was looked for, except any that an order of spins or orbitals brings, so the crystal may be unstable against one.", "The hull is built from a list of measured and predicted phases of these elements, in the same method. Most of those were relaxed by a learned potential and then loosely by DFT, which in a few left the potential's cell as it was.", "In our tests the cohesive energies of 22 transition metals missed by 0.4 eV per atom on average, and a compound carries its elements' errors in proportion.", "The states at the Fermi level are averaged over about 0.1 eV.", "A label such as Co1 counts that element's sites, in the structure's order.", "The formation energy is relative to ferromagnetic fcc Co (lower in r²SCAN than its usual form) and diamond Si.", "r²SCAN puts the magnetic metals Cr, Fe and Co too low in energy beside many of their compounds, so one that has been made can seem unstable, most of all where that element is among its competing phases. In our tests, the formation energies of CoSb, Co₂P, Zr₂Co, HfCo₂, FeGe, FeSi and Cr₃Si lay about 0.1 to 0.2 eV per atom above measured ones, but those of Pt's alloys with Cr or Fe (CrPt₃, FePt, FePt₃ and Fe₃Pt) lay about as far below.", "r²SCAN can give a metal moments that are too large, or that the real one lacks, and can choose the wrong order."], "values": {"formation_energy_eV_per_atom": -0.086, "energy_above_hull_meV_per_atom": 74, "cohesive_energy_eV_per_atom": 4.8, "band_gap_eV": 0.0, "states_at_fermi_level_per_eV_per_atom": 0.6, "unenhanced_sommerfeld_coefficient_mJ_per_K2_per_mol_of_atoms": 1.42, "density_g_per_cm3": 8.23, "volume_Å3_per_atom": 10.86, "magnetic_order": "ferromagnetic", "kind_of_order_is_decided_in_this_method": true, "net_moment_μB_per_formula_unit": 8.24, "dimensions_of_bonding": 3, "is_polar": false, "nearest_neighbours_Å": {"Co–Co": 2.44, "Co–Si": 2.47}, "neighbours": {"Co1": "8 Co (4 at 2.47 and 4 at 2.48 Å) and 4 Si at 2.53 Å [cuboctahedron]", "Co2": "10 Co at 2.45 to 2.53 Å and 2 Si at 2.47 Å [cuboctahedron]", "Co3": "10 Co at 2.44 to 2.53 Å and 2 Si at 2.48 Å [cuboctahedron]", "Si": "12 Co (4 at 2.47, 4 at 2.48 and 4 at 2.53 Å) [cuboctahedron]"}, "shortest_distances_of_other_pairs_Å": {"Si–Si": 3.57}, "lowest_mixture_of_other_formulas": [{"formula": "Co3Si", "space_group": "Fm-3m", "share_of_atoms": 0.667, "formation_energy_eV_per_atom": -0.24, "structure_is_by_analogy": true}, {"formula": "Co", "share_of_atoms": 0.333}], "energy_above_that_mixture_meV_per_atom": 74}, "structure": {"cell": {"a": 3.568, "b": 10.204, "c": 3.578}, "sites": [["Co", "2a", 0, 0, 0], ["Co", "4i", 0, 0.3329, 0], ["Co", "4j", 0, 0.1682, 0.5], ["Si", "2c", 0.5, 0, 0.5]], "relaxed_in": "r²SCAN", "before_relaxation": {"source": "a calculated one from the Alexandria database", "space_group": "Cmmm", "cell": {"a": 3.523, "b": 10.505, "c": 3.5}, "sites": [["Co", "2a", 0, 0, 0], ["Co", "4i", 0, 0.3324, 0], ["Co", "4j", 0, 0.1701, 0.5], ["Si", "2c", 0.5, 0, 0.5]]}}, "notes_on_the_results": {"notes": ["Another structure of this formula, one from Alexandria in space group Pmmn, lies 2 meV per atom below the crystal, which counts as a tie, and has nearly the same volume."]}, "run_times": {"relaxation_and_ground_state": ["The learned potential PET-OMat, first guess at the structure, which DFT may not use (6 atoms): 15 s on 4 vCPUs (AMD EPYC).", "r²SCAN single point, 20 runs: from 6 s (6 atoms, 480 k-points, light settings) to 40 s (12 atoms, 240 k-points, spin-polarised, light settings) on 4 vCPUs (AMD EPYC), summing to 6.4 min.", "r²SCAN single point, 14 runs (12 atoms, spin-polarised): from 5 s (240 k-points, light settings) to 27 s (750 k-points) on 16 vCPUs (AMD EPYC), summing to 3.4 min.", "r²SCAN relaxation, 5 runs (spin-polarised): from 16 s (6 atoms, 576 k-points, 11 steps) to 51 s (12 atoms, 288 k-points, 22 steps) on 16 vCPUs, summing to 2.8 min.", "r²SCAN single point with band energies (6 atoms, 1,350 k-points, bands at 532 k-points, spin-polarised): 19 s on 16 vCPUs (AMD EPYC).", "Together these used 2.2 vCPU-hours."]}}